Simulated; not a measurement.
{"formula": "Mg2AsN3", "space_group": "Cmc2_1", "property": "Seebeck coefficient against doping and temperature", "of": {"carriers": "holes"}, "method": {"name": "Boltzmann equation at a constant relaxation time, on r²SCAN's bands with spin–orbit coupling", "program": "The DFT code and BoltzTraP2 26.3.1"}, "notes": ["BoltzTraP2 interpolated the bands from 255 k-points that symmetry leaves distinct, and misses further points near the edges by about 3 meV.", "Each mass is that of one parabolic band with as many holes and the same conductivity or Seebeck coefficient.", "The values without an axis are for grains of all orientations side by side.", "While one sign of carrier conducts, the coefficient depends on how the relaxation time changes with energy, and not on its length. The second set of values has scattering in proportion to the density of states, which in doped crystals missed measurements by more, nearly always falling short, and sometimes had the wrong sign.", "Doping only moves the Fermi level in the static crystal's bands, which is crude at 10²¹ per cm³. Phonon drag and polarons are left out, and whether the crystal can be so doped or so heated isn't calculated.", "The remaining notes are on the crystal's structure and ground state.", "The gap in r²SCAN is typically 20 to 30% too narrow, by our tests."], "caution": "Some of these results are doubtful; see the notes after them.", "structure": {"cell": {"a": 9.93, "b": 5.745, "c": 5.036}, "sites": [["Mg", "8b", 0.1661, 0.163, 0], ["As", "4a", 0, 0.3334, 0.5005], ["N", "4a", 0, 0.3675, 0.8674], ["N", "8b", 0.1494, 0.1884, 0.4138]], "relaxed_in": "r²SCAN", "starting_structure": "a calculated one, made by putting other elements into a structure from the Materials Project or the Crystallography Open Database and relaxing it with the learned potential PET-OMat"}, "values": {"net_doping_per_cm3": [1e+18, 1e+19, 1e+20, 1e+21], "seebeck_coefficient_microvolt_per_K": {"300 K": [634, 436, 244, 96], "600 K": [742, 544, 348, 172], "900 K": [800, 601, 404, 214]}, "seebeck_coefficient_with_scattering_by_density_of_states_microvolt_per_K": {"300 K": [579, 381, 191, 42], "600 K": [666, 468, 272, 93], "900 K": [722, 524, 327, 138]}, "seebeck_coefficient_by_axis_microvolt_per_K": {"a": {"300 K": [629, 431, 238, 87], "600 K": [729, 531, 335, 159], "900 K": [786, 588, 390, 202]}, "b": {"300 K": [647, 449, 257, 109], "600 K": [761, 563, 367, 189], "900 K": [818, 619, 422, 230]}, "c": {"300 K": [633, 435, 243, 97], "600 K": [742, 544, 348, 173], "900 K": [800, 601, 404, 214]}}, "conductivity_over_relaxation_time_1e18_per_ohm_m_s": {"300 K": [0.02, 0.2, 2.0, 19], "600 K": [0.018, 0.18, 1.8, 16], "900 K": [0.015, 0.15, 1.5, 14]}, "conductivity_over_relaxation_time_by_axis_1e18_per_ohm_m_s": {"a": {"300 K": [0.017, 0.17, 1.7, 15], "600 K": [0.014, 0.14, 1.4, 12], "900 K": [0.011, 0.11, 1.1, 9.8]}, "b": {"300 K": [0.0091, 0.091, 0.92, 9.7], "600 K": [0.0092, 0.092, 0.92, 9.1], "900 K": [0.0082, 0.082, 0.82, 7.9]}, "c": {"300 K": [0.034, 0.34, 3.4, 31], "600 K": [0.03, 0.3, 3.0, 28], "900 K": [0.025, 0.25, 2.5, 23]}}, "fermi_level_below_the_valence_band_top_eV": {"300 K": [-0.13, -0.07, 0.0, 0.11], "600 K": [-0.31, -0.19, -0.07, 0.07], "900 K": [-0.53, -0.35, -0.17, 0.02]}, "conductivity_mass_in_electron_masses": {"300 K": [1.4, 1.4, 1.4, 1.5], "600 K": [1.6, 1.6, 1.6, 1.7], "900 K": [1.9, 1.9, 1.9, 2.1]}, "seebeck_mass_in_electron_masses": {"300 K": [3.0, 3.0, 3.0, 3.4], "600 K": [3.4, 3.4, 3.5, 3.8], "900 K": [3.6, 3.6, 3.6, 3.6]}, "highest_power_factor_over_relaxation_time_1e10_W_per_m_K2_s": {"300 K": 17, "600 K": 48, "900 K": 62}, "doping_at_that_power_factor_per_cm3": {"300 K": 1e+21, "600 K": 1e+21, "900 K": 1e+21}, "seebeck_coefficient_at_that_power_factor_microvolt_per_K": {"300 K": 96, "600 K": 172, "900 K": 214}, "with_a_coefficient_of_at_least_100_microvolt_per_K": {"highest_power_factor_over_relaxation_time_1e10_W_per_m_K2_s": {"300 K": 17}, "doping_at_that_power_factor_per_cm3": {"300 K": 9e+20}, "seebeck_coefficient_at_that_power_factor_microvolt_per_K": {"300 K": 101}}, "gap_of_these_bands_eV": 3.26}, "ground_state": {"method": "r²SCAN", "program": "dft", "energy_above_hull_meV_per_atom": 0, "magnetic_order": "none"}, "notes_on_the_results": {"notes": ["The bands have a gap of 3.26 eV, against a gap of 3.26 eV without spin–orbit coupling.", "Within 0.3 eV of their top, the valence bands have maxima at the zone-boundary point k = (0, 0, 0.5) (one valley, shared by 2 bands), at a point near k = (1, 0.03, 0.29) (2 valleys, 0.17 eV lower), at Γ (one valley, 0.17 eV lower) and at a point near k = (1, 0.31, 0) (2 valleys, 0.18 eV lower). Here k is in the reciprocal axes of the conventional cell. Valleys with a barrier of under 15 meV between them count as one.", "The highest power factor is sought among the dopings of 10¹⁷ to 10²¹ per cm³ that give the coefficient the carriers' own sign, and leave the Fermi level within 0.5 eV of the gap. At 300, 600 and 900 K it is still rising at one of those limits. At 300 K its coefficient is under 100 μV/K in size, so the carriers' own conduction of heat would leave a poor thermoelectric."], "on_the_method": {"known_error": "In our only tests with gaps over 1 eV in r²SCAN, on three oxides and TiCoSb, whose gaps reach 2.2 eV, it fell short of all 14 measured coefficients, typically by a third."}}, "run_times": {"this_property": ["r²SCAN+SOC single point with band energies, 3 runs (12 atoms, 72 k-points): from 16 s (bands at 58 k-points) to 34 s (bands at 152 k-points) on 16 vCPUs (AMD EPYC), summing to 73 s.", "BoltzTraP2, band interpolation and Boltzmann transport (12 atoms, 14 bands, 255 irreducible k-points): 8 s on 4 vCPUs (AMD EPYC).", "BoltzTraP2, band interpolation and search for valleys (12 atoms, 14 bands, 255 irreducible k-points): 3 s on 4 vCPUs (AMD EPYC).", "Together these used 20 vCPU-minutes."]}}